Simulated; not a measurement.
{"formula": "BiS2", "space_group": "P2_1", "property": "Raman spectrum", "method": {"name": "harmonic modes at Γ, from force constants by displacements in r²SCAN+rVV10, and Born charges and Raman tensors by perturbation theory in r²SCAN, with Placzek's formula for a powder's areas at 532 nm and 300 K, off resonance", "program": "The DFT code, with our own scripts for the modes, their symmetries and their areas", "known_error": "In our tests on 40 insulators, half of 110 measured Raman lines were met within 1.4%, and nine in ten within 7%; the line of largest area was the one that is measured strongest in 8 of 10 crystals (whose spectra we took from memory), and no efficiency was set against a measured one."}, "notes": ["Strongest means of largest area. Widths aren't calculated, and a narrow line may stand taller.", "Only a few kinds of bond are examined in naming a mode's motion, so it may also stretch others.", "Polar modes are given at their transverse frequencies, with only the Raman area that is scattered within about 15 cm⁻¹ of those. Their longitudinal and oblique waves scatter at other frequencies, and are left out of the lines, the total and the shares.", "The vibrations are calculated without spin–orbit coupling, which can shift them with such heavy atoms.", "Stability away from Γ wasn't calculated.", "The remaining notes are on the crystal's structure and ground state.", "Without spin–orbit coupling, the gap in r²SCAN+rVV10 of a compound of Pb, Bi or Po can be far wider than the real one, as it is in PbTe and Bi₂Te₃.", "With spin–orbit coupling a gap in r²SCAN+rVV10 is usually too narrow, so it needn't be nearer the real one than the gap without."], "caution": "Some of these results are doubtful; see the notes after them.", "values": {"lines_allowed_by_symmetry": 33, "strongest_line_cm-1": 276, "strongest_line_percent_of_area": 30, "strongest_line_efficiency_1e-9_per_cm_per_sr": 16000, "total_efficiency_1e-9_per_cm_per_sr": 52000, "lines": [{"frequency_cm-1": 23, "symmetry": "A", "area_percent_of_strongest": null, "kinetic_energy_and_motion": "Bi 89%"}, {"frequency_cm-1": 36, "symmetry": "A", "area_percent_of_strongest": null, "kinetic_energy_and_motion": "Bi 97%"}, {"frequency_cm-1": 42, "symmetry": "B", "area_percent_of_strongest": null, "kinetic_energy_and_motion": "Bi 98%"}, {"frequency_cm-1": 47, "symmetry": "A", "area_percent_of_strongest": null, "kinetic_energy_and_motion": "Bi 82%, S 18%"}, {"frequency_cm-1": 59, "symmetry": "A", "area_percent_of_strongest": 47, "kinetic_energy_and_motion": "Bi 91%"}, {"frequency_cm-1": 61, "symmetry": "B", "area_percent_of_strongest": "<1", "kinetic_energy_and_motion": "Bi 90%"}, {"frequency_cm-1": 81, "symmetry": "B", "area_percent_of_strongest": 2, "kinetic_energy_and_motion": "S 77%, Bi 23%; stretches Bi–S"}, {"frequency_cm-1": 83, "symmetry": "A", "area_percent_of_strongest": 49, "kinetic_energy_and_motion": "Bi 92%"}, {"frequency_cm-1": 86, "symmetry": "B", "area_percent_of_strongest": 2, "kinetic_energy_and_motion": "Bi 96%"}, {"frequency_cm-1": 95, "symmetry": "A", "area_percent_of_strongest": 2, "kinetic_energy_and_motion": "S 90%; stretches Bi–S"}, {"frequency_cm-1": 103, "symmetry": "A", "area_percent_of_strongest": 3, "kinetic_energy_and_motion": "S 82%, Bi 18%; shifts S₂ groups"}, {"frequency_cm-1": 111, "symmetry": "B", "area_percent_of_strongest": 3, "kinetic_energy_and_motion": "S 81%, Bi 19%; shifts S₂ groups"}, {"frequency_cm-1": 114, "symmetry": "B", "area_percent_of_strongest": "<1", "kinetic_energy_and_motion": "Bi 78%, S 22%"}, {"frequency_cm-1": 171, "symmetry": "B", "area_percent_of_strongest": "<1", "kinetic_energy_and_motion": "S 82%, Bi 18%; stretches Bi–S"}, {"frequency_cm-1": 174, "symmetry": "B", "area_percent_of_strongest": 7, "kinetic_energy_and_motion": "S 99%; stretches Bi–S"}, {"frequency_cm-1": 176, "symmetry": "A", "area_percent_of_strongest": 9, "kinetic_energy_and_motion": "S 99%; stretches Bi–S"}, {"frequency_cm-1": 187, "symmetry": "A", "area_percent_of_strongest": 5, "kinetic_energy_and_motion": "S 80%, Bi 20%; stretches Bi–S"}, {"frequency_cm-1": 198, "symmetry": "B", "area_percent_of_strongest": "<1", "kinetic_energy_and_motion": "S 99%; stretches Bi–S"}, {"frequency_cm-1": 198, "symmetry": "A", "area_percent_of_strongest": "<1", "kinetic_energy_and_motion": "S 99%; stretches Bi–S"}, {"frequency_cm-1": 205, "symmetry": "A", "area_percent_of_strongest": 9, "kinetic_energy_and_motion": "S 96%; stretches Bi–S"}, {"frequency_cm-1": 205, "symmetry": "B", "area_percent_of_strongest": 2, "kinetic_energy_and_motion": "S 94%; stretches Bi–S"}, {"frequency_cm-1": 208, "symmetry": "A", "area_percent_of_strongest": "<1", "kinetic_energy_and_motion": "S 99%; turns S₂ groups"}, {"frequency_cm-1": 214, "symmetry": "B", "area_percent_of_strongest": "<1", "kinetic_energy_and_motion": "S 99%; turns S₂ groups"}, {"frequency_cm-1": 231, "symmetry": "B", "area_percent_of_strongest": 6, "kinetic_energy_and_motion": "S 96%; stretches Bi–S"}, {"frequency_cm-1": 231, "symmetry": "A", "area_percent_of_strongest": 16, "kinetic_energy_and_motion": "S 97%; stretches Bi–S"}, {"frequency_cm-1": 235, "symmetry": "A", "area_percent_of_strongest": 14, "kinetic_energy_and_motion": "S 95%; stretches Bi–S"}, {"frequency_cm-1": 237, "symmetry": "B", "area_percent_of_strongest": 2, "kinetic_energy_and_motion": "S 98%; turns S₂ groups"}, {"frequency_cm-1": 259, "symmetry": "A", "area_percent_of_strongest": 18, "kinetic_energy_and_motion": "S 95%; stretches Bi–S"}, {"frequency_cm-1": 276, "symmetry": "A", "area_percent_of_strongest": 100, "kinetic_energy_and_motion": "S 96%; stretches Bi–S"}, {"frequency_cm-1": 298, "symmetry": "B", "area_percent_of_strongest": 1, "kinetic_energy_and_motion": "S 93%; stretches Bi–S"}, {"frequency_cm-1": 301, "symmetry": "B", "area_percent_of_strongest": "<1", "kinetic_energy_and_motion": "S 96%; stretches Bi–S"}, {"frequency_cm-1": 488, "symmetry": "B", "area_percent_of_strongest": 4, "kinetic_energy_and_motion": "S 100%; stretches S–S"}, {"frequency_cm-1": 488, "symmetry": "A", "area_percent_of_strongest": 27, "kinetic_energy_and_motion": "S 100%; stretches S–S"}], "optical_modes_by_where_symmetry_allows_them": {"Raman and infrared": "17A + 16B"}, "mean_electronic_permittivity": 12.06}, "structure": {"cell": {"a": 4.028, "b": 10.156, "c": 7.313, "beta": 106.03}, "sites": [["Bi", "2a", 0.0583, 0, 0.1192], ["Bi", "2a", 0.2796, 0.7647, 0.5584], ["S", "2a", 0.0838, 0.2538, 0.1693], ["S", "2a", 0.2958, 0.509, 0.591], ["S", "2a", 0.37, 0.2277, 0.7403], ["S", "2a", 0.4186, 0.0368, 0.8396]], "relaxed_in": "r²SCAN+rVV10", "starting_structure": "a guess, made by putting other elements into another crystal's structure, and relaxing or resizing it with learned potentials"}, "ground_state": {"method": "r²SCAN+rVV10", "program": "dft", "energy_above_hull_meV_per_atom": 22, "magnetic_order": "none"}, "notes_on_the_results": {"notes": ["Its lines under 50 cm⁻¹ aren't counted among the strongest, in the shares or in the efficiencies. They lie close to the laser's own line, and their areas go nearly as the inverse square of an unsure frequency. As calculated, and in percent of the strongest line above 50 cm⁻¹, those areas are 14 at 23, 21 at 36, 6 at 42 and 35 at 47 cm⁻¹.", "In the vibration at 276 cm⁻¹, with the largest move of an atom taken as 0.1 Å, the first-order changes of length include −0.01 to +0.11 Å for Bi–S (2.60 to 2.93 Å long, and changing most at 2.60).", "For the three strongest lines above 50 cm⁻¹, the sites with at least 15% of the kinetic energy are: S1 (70%) and S2 (25%) in the A line at 276 cm⁻¹; Bi2 (53%) and Bi1 (39%) in the A line at 83 cm⁻¹; Bi1 (67%) and Bi2 (24%) in the A line at 59 cm⁻¹. An element's sites are numbered in the structure's order.", "With a least direct gap of only 1.16 eV in r²SCAN+rVV10, the Raman strengths are rough, and in our test a gap of 1.2 eV gave ZnO the wrong strongest line. They grow fast as a gap narrows, so any error in the gap shows in them, and a laser of 2.33 eV that is near the real gap, or above it, gives other strengths, by resonance.", "The remaining notes are on the crystal's structure and ground state.", "The crystal's structure is within 0.1 Å of space group Cmc2_1.", "Another structure of this formula, one from the Materials Project in space group C2/m, lies 11 meV per atom below the crystal."]}, "run_times": {"this_property": ["r²SCAN+rVV10 finite-difference Γ-point phonons with their ground state (12 atoms, 105 k-points): 4.2 min on 16 vCPUs (Intel Xeon).", "r²SCAN DFPT permittivity and Born charges with their ground state (12 atoms, 105 k-points, 400-point k-mesh for the density and further k-points of its own for the field's response): 3.3 min on 16 vCPUs (Intel Xeon).", "r²SCAN DFPT Raman tensors and χ⁽²⁾ with their ground state (12 atoms, 72 k-points, 720-point k-mesh for the density and further k-points of its own for the field's response): 17 min on 16 vCPUs (Intel Xeon).", "Together these used 6.5 vCPU-hours."]}}